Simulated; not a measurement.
{"formula": "Sc4SeS5", "space_group": "C2/m", "property": "point defect", "of": {"defect": "interstitial H"}, "method": {"name": "DD-RSH-CAM supercell at one k-point, with the atoms held where r²SCAN left them after a search in PBEsol, and corrected for its size", "program": "VASP 6.6.1, with our DFT code for the band gap and the permittivities, and pydefect 0.10.1 for the correction", "known_error": "Hydrogen's levels were 0.13 eV from measured ones on average in eight semiconductors."}, "notes": ["Those differ slightly, which adds to the error of any difference between the runs, and can by itself fail a check.", "Charges from +1 to −1 were calculated, in a supercell of 50 atoms whose images lie 9.8 Å apart. There, at one mean-value k-point, away from Γ, VASP relaxed 14 defect structures with PBEsol, and then, with r²SCAN, the best at each charge that the defect held. A relaxation stops, often at its first step in the second functional, once it is predicted to gain under 4 meV more in the first or 8 meV in the second, and that gain is counted. One that runs out of steps may have up to 50 meV left. The size correction (after Kumagai and Oba) uses a static permittivity of 14 to 21 by axis, from our DFT code's perturbation theory with r²SCAN. That functional gives this crystal a direct gap of only 0.44 eV, so the permittivity is a rough one, from a coarse k-mesh that avoids the points of high symmetry.", "Only its likeliest places were calculated, so a lower one may have been missed. Only the nearest neighbours are listed, so longer bonds may be left out.", "A shallow level's depth isn't the hybrid's own, since the model takes its mass and permittivity from the study in r²SCAN."], "caution": "Some of these results are doubtful; see the notes after them.", "values": {"host_band_gap_eV": 1.28, "stable_charges": [1, 0], "transition_levels": [{"charges": "+1/0", "above_valence_band_eV": 1.26, "below_conduction_band_eV": 0.02, "kind": "shallow donor"}]}, "structure": {"cell": {"a": 16.132, "b": 3.732, "c": 7.65, "beta": 105.49}, "sites": [["Sc", "4i", 0.1809, 0, 0.1175], ["Sc", "4i", 0.495, 0, 0.7297], ["Se", "2a", 0, 0, 0], ["S", "2c", 0, 0, 0.5], ["S", "4i", 0.3386, 0, 0.1343], ["S", "4i", 0.3379, 0, 0.674]], "relaxed_in": "r²SCAN", "starting_structure": "a calculated one from the Alexandria database"}, "ground_state": {"method": "r²SCAN", "program": "our DFT code", "energy_above_hull_meV_per_atom": 95, "magnetic_order": "none"}, "notes_on_the_results": {"notes": ["VASP then ran DD-RSH-CAM on two of the defect's structures and on the perfect cell, with the atoms held. Those are the states that were stable in r²SCAN or might become so, and the hybrid hasn't tested any other charge. The valence-band top is the perfect cell's highest level, moved by r²SCAN's step from its k-point to the true top, and the gap of 1.3 eV is DD-RSH-CAM's by our DFT code. DD-RSH-CAM's share of exact exchange falls from 100% at short range to 14% at long range, which is the inverse of the crystal's electronic permittivity, and is half way between at 0.4 Å.", "As the Fermi level rises through the gap, the defect's charge goes from +1 to 0. (+1/0) is shallow: no deeper state of its electron was found, and a hydrogen-like model with a calculated band mass of 0.44 free-electron masses binds it by roughly 0.018 eV. No negative state was found to be stable in the gap.", "Counting from the valence-band top, the study from r²SCAN's energies, in HSE06's gap of 1.0 eV, has (+1/0) shallow, about 0.018 eV from the conduction-band bottom by a hydrogen-like model.", "At a charge of +1, it has 1 S at 1.35 Å.", "In DD-RSH-CAM some of the charge is in a band at a charge of 0, so that state is left out.", "These further numbers aren't settled. A state at a charge of 0 isn't counted, since some of the charge is in a band. If it is counted, then by DD-RSH-CAM's own states, at +1 and 0, (+1/0) lies 0.41 eV inside the conduction band. The energy of so spread an electron depends on the cell. At its one k-point, the perfect crystal's lowest empty level lies 0.76 eV above the conduction-band bottom, and the electron gains up to 0.24 eV by exchange with itself.", "The remaining notes are on the crystal's structure and ground state.", "In r²SCAN, a gap as narrow as this crystal's is often half the real one, or less."]}, "run_times": {"this_property": ["Our DFT code, r²SCAN DFPT permittivity and Born charges with their ground state (10 atoms, 200 k-points, further k-points of its own for the field's response): 59 s on 16 vCPUs (AMD EPYC).", "Our DFT code, RPA@r²SCAN dielectric matrix at one q-point with its ground state (10 atoms, 3 k-points, 926 empty bands, 150 eV screening cutoff): 13 s on 16 vCPUs (AMD EPYC).", "Our DFT code, DD-RSH-CAM single point (10 atoms, 80 k-points): 1.8 min on 16 vCPUs (AMD EPYC).", "Our DFT code, DD-RSH-CAM's screened stand-in single point with band energies (10 atoms, 80 k-points, bands at 2 k-points): 2.9 min on 16 vCPUs (AMD EPYC).", "Our DFT code, r²SCAN single point (10 atoms, 36 k-points): 7 s on 4 vCPUs (AMD EPYC).", "Our DFT code, HSE06 single point with band energies (10 atoms, 80 k-points, bands at 2 k-points): 2.3 min on 16 vCPUs (AMD EPYC).", "Our DFT code, r²SCAN single point with band energies (10 atoms, 96 k-points, bands at 4 k-points): 12 s on 4 vCPUs (AMD EPYC).", "Our DFT code, r²SCAN DFPT permittivity and Born charges with their ground state (10 atoms, 36 k-points): 82 s on 16 vCPUs (AMD EPYC).", "Our DFT code, r²SCAN DFPT Γ-point phonons with their ground state (10 atoms, 36 k-points): 5.0 min on 16 vCPUs (AMD EPYC).", "pydefect, finite-size charge corrections, 16 runs: 2 to 3 s each on 4 vCPUs, summing to 42 s.", "Its runs, timed or not, include those on the perfect crystal, and the semilocal search for the defect's structures."]}}